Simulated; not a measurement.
{"formula": "CoGa2", "space_group": "Cmcm", "property": "magnetic ground state among collinear orders", "method": {"name": "r²SCAN", "program": "dft", "known_error": "On metals of V to Ni other than oxides and halides in our tests, it told rightly whether a magnet has a net moment or is an antiferromagnet in 82 of 96, made strong magnets' net moments 14% too large on average, and gave moments to 13 of 22 that have no magnetic order. Its competing phases and elements may have used any of our builds. Put on one zero, their energies agreed within 0.13 meV per atom in nine of ten, but about one magnetic run in fifty ended in another state."}, "notes": ["The moments are spins alone, and a site's is that within a sphere whose radius is about 0.4 of its atom's shortest bond.", "A label such as Co1 counts that element's sites, in the structure's order.", "r²SCAN puts the magnetic metals Cr, Fe and Co too low in energy beside many of their compounds, so one that has been made can seem unstable, most of all where that element is among its competing phases.", "Plain r²SCAN's moments in the antiferromagnetic metals that we tested were about right where the measured ones are large, but 1 to 2 μB too high where those are about 2 μB or less. Plain r²SCAN also gives moments, small or large, to many metals that have no magnetic order."], "caution": "Some of these results are doubtful; see the notes after them.", "values": {"magnetic_order": "antiferromagnetic", "kind_of_order_is_decided_in_this_method": true, "net_moment_μB_per_formula_unit": 0.0, "site_moments_μB": {"Co1": [0.17, -0.17], "Co2": [0.63, -0.63]}, "list_of_orders": [{"order": "spins opposed in all of the Co1–Co2 pairs at 2.92 Å, all of the Co1–Co1 pairs at 3.72 Å and half of the Co2–Co2 pairs at 4.21 Å", "energy_meV_per_magnetic_atom": -2.4}, {"order": "spins opposed in all of the Co2–Co2 pairs at 4.21 Å (0.5 μB on only 2/3 of the Co)", "energy_meV_per_magnetic_atom": -2.1}, {"order": "no moments", "energy_meV_per_magnetic_atom": 0}]}, "structure": {"cell": {"a": 3.717, "b": 12.632, "c": 10.367}, "sites": [["Co", "4c", 0, 0.1417, 0.25], ["Co", "8f", 0, 0.3547, 0.1306], ["Ga", "4c", 0, 0.7572, 0.25], ["Ga", "4c", 0, 0.9541, 0.25], ["Ga", "8f", 0, 0.179, 0.0189], ["Ga", "8f", 0, 0.4444, 0.6071]], "relaxed_in": "r²SCAN", "starting_structure": "a guess, made by putting other elements into another crystal's structure, and relaxing or resizing it with learned potentials"}, "ground_state": {"method": "r²SCAN", "program": "dft", "energy_above_hull_meV_per_atom": 68}, "notes_on_the_results": {"notes": ["By their coarse meshes of k-points, the list's energies can be several meV off.", "The crystal lies 68 meV per atom above another structure of this formula, one built by analogy with a form of CoZnGa, in space group P4/mmm.", "Spins are parallel out to 3.72 Å, and opposed in all of the Co2–Co2 pairs at 4.22 Å and in none at 4.47 Å. That leaves out the Co atoms with smaller moments. The spins form alternating (010) layers, 2.6 to 3.7 Å apart. DFT often gives a metal weak moments that the real one lacks, so this one's may not be real.", "This is the lowest state found from 23 collinear starts. The list's distances and energies, per magnetic atom, are from rougher runs with fewer k-points, on the structure relaxed from parallel spins. The order that ends lowest has all of Co1–Co2 at 2.92 Å, none of Co1–Co1 at 3.72 Å and all of Co2–Co2 at 4.21 Å opposed. With the two compared states relaxed and with the full k-points, this state lies 4.2 meV per magnetic atom below the state without moments. The atoms that count as magnetic here are 2/3 of the Co."]}}